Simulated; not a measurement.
{"material": "amorphous Ta₀.₉Si₀.₁O₂.₄₅ on SiGe", "family": "amorphous insulators on silicon, germanium and other cubic channels", "design": {"channel": "SiGe", "host": "Ta", "guest": "Si", "share": 0.1, "nitrogen": 0}, "what": "one periodic stack of amorphous Ta₀.₉Si₀.₁O₂.₄₅ and SiGe(001), with two interfaces", "formula": "Ta30Ge44O97Si47", "method": "A stack is periodic, with two abrupt interfaces on SiGe(001), and has no native oxide, interlayer, hydrogen or fixed charge. The insulator has just enough extra anions to take the electrons of the faces' cut bonds. The channel is an unstrained, ordered cell of eight atoms, and not a random alloy. The insulator was melted and quenched between the faces by the learned potential PET-MAD, with every mass set to 25 u, under restraints that keep the channel whole, its back bonds free of anions, the anions apart and the film unpolarised. Then r²SCAN relaxed it for up to about eight steps at one k-point, with the channel's inner planes held, and lined up the two sides by the potentials at their atoms. The insulator's edges are medians over 6 cells of the glass alone, which PET-MAD quenched and r²SCAN relaxed. They are from PBE0 with 1/ε∞ of exact exchange, in one snapshot of PET-MAD's zero-point and 300 K vibrations. The channel's edges are HSE06's at r²SCAN's lattice, with the valence edge raised as spin–orbit coupling raises r²SCAN's. The code is our DFT code, but for the channel's lattice and spin–orbit shift and the glass's ε∞, which are VASP's.", "check_against_measurements": {"summary": "This method failed its check, against internal photoemission from one group on 12 channels and photoemission from seven groups on silicon. Between channels, a change in the insulator's conduction edge over the channel's valence edge was 0.68 eV off (root mean square), where 0.5 was allowed and predicting no change gives 0.70. A change of insulator was 0.69 eV off for electrons, against 0.64, and 0.87 for holes, against 0.92. Without silica, both were about twice as far off as predicting no change. Against internal photoemission, the conduction edges of insulators other than silica lay 0.5 eV too low on silicon, on average, and 0.5 eV too high on germanium. Barriers for holes were 0.7 eV too high on average, and Al₂O₃'s and HfO₂'s on silicon 0.9 to 2.3 eV too high. Nine of the alloy channels weren't compared, SiGe among them. The channel's gap, which the barrier for electrons subtracts, is unchecked, as are the density, the permittivity and the bonds.", "properties": {}}, "caveats": ["The potential feels no long-range field, and it sets where the ions near the interface end up, and so the interface's dipole. Melting eight pairs again in r²SCAN moved their mean barriers by up to 0.7 eV, and the standard errors leave that out.", "A stack has a gap if r²SCAN gives it over 0.3 eV at its one k-point. The others are averaged in, and the mean is unsound if they are the majority.", "By our own rule, a cell is partly crystallised if its cations' strongest Bragg peak is over half a perfect crystal's. Glassy ones have 0.15 to 0.4 of it, and some lie between.", "The hybrid's gaps of these glasses can miss those of real films by about 2 eV either way. Silica's is 9.9 eV against a measured 8.9 (Afanas'ev and Stesmans, 2000)."], "this_stack": {"electron_barrier_ev": 1.307, "hole_barrier_ev": 3.601, "r2scan_gap_at_one_k_point_ev": 0.207}, "mean_of_all_stacks": {"electron_barrier_ev": 1.037, "hole_barrier_ev": 3.871, "percent_with_a_gap": 90.0}, "partly_crystallised": false, "strongest_bragg_peak_of_the_cations": 0.326, "mean_atom_of_the_channel_faces": {"bonds_to_insulator_anions": 2.0, "bonds_to_insulator_cations": 0.0, "bonds_along_the_face": 0.0, "share_with_under_four_bonds": 0.062}, "largest_force_left_ev_angstrom": 0.048, "quench_ps": 13.8, "structure_from_learned_potential": {"lattice_angstrom": [[11.106, 0.0, 0.0], [0.0, 11.106, 0.0], [0.0, 0.0, 31.932]], "sites_fractional": [["Si", 0.973, 0.9801, 0.4281], ["Ge", 0.1864, 0.1881, 0.4528], ["Si", 0.0168, 0.46, 0.4369], ["Ge", 0.2161, 0.7664, 0.4365], ["Si", 0.5318, 0.0227, 0.4298], ["Ge", 0.7305, 0.254, 0.4315], ["Si", 0.5327, 0.5512, 0.4351], ["Ge", 0.7637, 0.7585, 0.423], ["Si", 0.1328, 0.3479, 0.391], ["Ge", 0.3623, 0.1265, 0.3977], ["Si", 0.1103, 0.8791, 0.3848], ["Ge", 0.3672, 0.6332, 0.395], ["Si", 0.6126, 0.3925, 0.3907], ["Ge", 0.8721, 0.1317, 0.39], ["Si", 0.6208, 0.8774, 0.3853], ["Ge", 0.9019, 0.6118, 0.3932], ["Si", 0.0015, 0.248, 0.3468], ["Ge", 0.2493, 0.0032, 0.3481], ["Si", 0.0008, 0.7445, 0.3456], ["Ge", 0.2472, 0.496, 0.3505], ["Si", 0.4949, 0.2504, 0.3507], ["Ge", 0.7486, 0.0049, 0.3459], ["Si", 0.4952, 0.7468, 0.3475], ["Ge", 0.7521, 0.5041, 0.3489], ["Si", 0.1223, 0.125, 0.3043], ["Ge", 0.3778, 0.375, 0.3043], ["Si", 0.1223, 0.625, 0.3043], ["Ge", 0.3778, 0.875, 0.3043], ["Si", 0.6223, 0.125, 0.3043], ["Ge", 0.8778, 0.375, 0.3043], ["Si", 0.6223, 0.625, 0.3043], ["Ge", 0.8778, 0.875, 0.3043], ["Si", 0.0027, 0.0, 0.2609], ["Ge", 0.2472, 0.25, 0.2609], ["Si", 0.0027, 0.5, 0.2609], ["Ge", 0.2472, 0.75, 0.2609], ["Si", 0.5027, 0.0, 0.2609], ["Ge", 0.7472, 0.25, 0.2609], ["Si", 0.5027, 0.5, 0.2609], ["Ge", 0.7472, 0.75, 0.2609], ["Si", 0.1223, 0.375, 0.2174], ["Ge", 0.3778, 0.125, 0.2174], ["Si", 0.1223, 0.875, 0.2174], ["Ge", 0.3778, 0.625, 0.2174], ["Si", 0.6223, 0.375, 0.2174], ["Ge", 0.8778, 0.125, 0.2174], ["Si", 0.6223, 0.875, 0.2174], ["Ge", 0.8778, 0.625, 0.2174], ["Si", 0.0027, 0.25, 0.1739], ["Ge", 0.2472, 0.0, 0.1739], ["Si", 0.0027, 0.75, 0.1739], ["Ge", 0.2472, 0.5, 0.1739], ["Si", 0.5027, 0.25, 0.1739], ["Ge", 0.7472, 0.0, 0.1739], ["Si", 0.5027, 0.75, 0.1739], ["Ge", 0.7472, 0.5, 0.1739], ["Si", 0.1223, 0.125, 0.1304], ["Ge", 0.3778, 0.375, 0.1304], ["Si", 0.1223, 0.625, 0.1304], ["Ge", 0.3778, 0.875, 0.1304], ["Si", 0.6223, 0.125, 0.1304], ["Ge", 0.8778, 0.375, 0.1304], ["Si", 0.6223, 0.625, 0.1304], ["Ge", 0.8778, 0.875, 0.1304], ["Si", 0.9953, 0.008, 0.0871], ["Ge", 0.2405, 0.2568, 0.085], ["Si", 0.0001, 0.4992, 0.0865], ["Ge", 0.2448, 0.7535, 0.0879], ["Si", 0.5047, 0.0018, 0.089], ["Ge", 0.7467, 0.2495, 0.0854], ["Si", 0.5016, 0.5011, 0.0857], ["Ge", 0.7473, 0.7487, 0.0853], ["Si", 0.1087, 0.3789, 0.0385], ["Ge", 0.3852, 0.1337, 0.048], ["Si", 0.1145, 0.8798, 0.0463], ["Ge", 0.383, 0.6373, 0.0448], ["Si", 0.6145, 0.3719, 0.0412], ["Ge", 0.8985, 0.1509, 0.0414], ["Si", 0.6306, 0.8885, 0.0446], ["Ge", 0.8765, 0.6195, 0.0419], ["Si", 0.9842, 0.3144, 0.978], ["Ge", 0.2596, 0.0012, 0.0082], ["Si", 0.0192, 0.7351, 0.0034], ["Ge", 0.2307, 0.5352, 0.0031], ["Si", 0.5218, 0.2194, 0.9987], ["Ge", 0.7517, 0.0313, 0.0011], ["Si", 0.4755, 0.7982, 0.0067], ["Ge", 0.7499, 0.4834, 0.9964], ["O", 0.5277, 0.6787, 0.8911], ["O", 0.5019, 0.0316, 0.6251], ["O", 0.6547, 0.5074, 0.628], ["O", 0.0625, 0.5071, 0.5666], ["O", 0.6739, 0.0763, 0.8306], ["O", 0.6408, 0.6467, 0.4449], ["Ta", 0.1195, 0.7942, 0.6545], ["O", 0.2442, 0.9171, 0.6823], ["O", 0.2063, 0.1553, 0.7141], ["O", 0.7329, 0.7566, 0.9178], ["Ta", 0.0641, 0.8072, 0.7701], ["O", 0.4879, 0.5148, 0.5689], ["O", 0.0968, 0.7288, 0.4717], ["O", 0.3113, 0.9718, 0.5398], ["O", 0.413, 0.8552, 0.8487], ["O", 0.0498, 0.6319, 0.7653], ["O", 0.9126, 0.1227, 0.798], ["O", 0.9091, 0.8503, 0.7865], ["O", 0.6179, 0.5293, 0.7103], ["Ta", 0.4344, 0.8202, 0.9103], ["O", 0.278, 0.4027, 0.5337], ["O", 0.4589, 0.9886, 0.9166], ["O", 0.5505, 0.3086, 0.5988], ["O", 0.0987, 0.4961, 0.4765], ["Ta", 0.1261, 0.7522, 0.8833], ["O", 0.6933, 0.2901, 0.6699], ["O", 0.7037, 0.7709, 0.7302], ["Ta", 0.8649, 0.86, 0.9171], ["O", 0.921, 0.1517, 0.717], ["Ta", 0.5774, 0.657, 0.7453], ["O", 0.8621, 0.5753, 0.7003], ["Ta", 0.3225, 0.0794, 0.6802], ["O", 0.6373, 0.2213, 0.762], ["O", 0.7965, 0.9847, 0.9497], ["Ta", 0.1043, 0.0898, 0.914], ["O", 0.2437, 0.2769, 0.9082], ["O", 0.0069, 0.346, 0.7697], ["O", 0.0443, 0.4124, 0.9433], ["O", 0.6149, 0.586, 0.7964], ["O", 0.445, 0.2363, 0.9559], ["Ta", 0.9566, 0.4989, 0.7451], ["O", 0.8143, 0.3662, 0.7244], ["O", 0.0943, 0.4027, 0.8554], ["O", 0.2483, 0.0948, 0.6273], ["O", 0.5493, 0.8943, 0.5571], ["O", 0.8926, 0.5613, 0.5083], ["Ta", 0.4285, 0.873, 0.5132], ["O", 0.6601, 0.0859, 0.6866], ["Ta", 0.7228, 0.4727, 0.8262], ["Ta", 0.8367, 0.3999, 0.5127], ["Ta", 0.0695, 0.1454, 0.7514], ["O", 0.7122, 0.4306, 0.5528], ["O", 0.048, 0.9315, 0.9096], ["Ta", 0.4031, 0.9178, 0.7961], ["O", 0.4053, 0.6551, 0.7453], ["O", 0.515, 0.7713, 0.6898], ["O", 0.533, 0.8481, 0.7708], ["O", 0.0581, 0.8013, 0.7104], ["Ta", 0.1773, 0.4326, 0.91], ["O", 0.9671, 0.3143, 0.5338], ["Ta", 0.5748, 0.1828, 0.6382], ["Ta", 0.1911, 0.0173, 0.5778], ["Ta", 0.3783, 0.5474, 0.526], ["Ta", 0.0415, 0.4736, 0.6387], ["O", 0.4639, 0.1979, 0.8669], ["O", 0.8371, 0.931, 0.862], ["O", 0.8694, 0.8843, 0.4445], ["Ta", 0.3728, 0.1416, 0.9115], ["O", 0.1353, 0.7998, 0.828], ["O", 0.4572, 0.4965, 0.4753], ["O", 0.6251, 0.1309, 0.4323], ["Ta", 0.6552, 0.9502, 0.5991], ["Ta", 0.7485, 0.4663, 0.6769], ["O", 0.6646, 0.5499, 0.9544], ["O", 0.2396, 0.0701, 0.9575], ["Ta", 0.1326, 0.3423, 0.556], ["O", 0.1828, 0.5954, 0.884], ["O", 0.2425, 0.0658, 0.8792], ["O", 0.197, 0.8643, 0.6054], ["O", 0.6311, 0.1304, 0.9865], ["O", 0.4351, 0.2079, 0.6737], ["O", 0.0713, 0.0629, 0.4538], ["O", 0.2684, 0.6965, 0.6722], ["O", 0.0694, 0.6389, 0.6362], ["O", 0.4333, 0.0849, 0.7939], ["O", 0.0852, 0.9846, 0.76], ["O", 0.8015, 0.8938, 0.5738], ["Si", 0.6041, 0.4408, 0.587], ["O", 0.5982, 0.355, 0.8266], ["O", 0.9647, 0.7245, 0.8904], ["O", 0.882, 0.4332, 0.6339], ["O", 0.1703, 0.1774, 0.5525], ["O", 0.728, 0.2895, 0.4856], ["O", 0.3647, 0.8866, 0.9936], ["O", 0.0633, 0.4493, 0.6954], ["O", 0.1348, 0.1944, 0.8022], ["O", 0.6828, 0.8822, 0.6529], ["O", 0.2329, 0.6344, 0.5319], ["O", 0.973, 0.8576, 0.6297], ["O", 0.8965, 0.3887, 0.4515], ["O", 0.0209, 0.1849, 0.9576], ["Ta", 0.6258, 0.912, 0.7087], ["O", 0.7329, 0.9999, 0.7519], ["Ta", 0.0022, 0.2869, 0.8303], ["O", 0.84, 0.5312, 0.7875], ["O", 0.5253, 0.9624, 0.4761], ["O", 0.4441, 0.9737, 0.7106], ["O", 0.139, 0.3454, 0.6151], ["O", 0.5204, 0.7649, 0.96], ["Ta", 0.5618, 0.1887, 0.8164], ["Si", 0.9445, 0.8729, 0.5801], ["Si", 0.6545, 0.6341, 0.9129], ["O", 0.9898, 0.7575, 0.5524], ["O", 0.8415, 0.3464, 0.8367], ["O", 0.4502, 0.7065, 0.5165], ["O", 0.026, 0.9872, 0.5641], ["O", 0.0083, 0.1697, 0.8744], ["O", 0.3172, 0.8523, 0.4666], ["O", 0.2756, 0.8489, 0.764], ["Ta", 0.818, 0.9907, 0.8063], ["O", 0.1245, 0.6492, 0.9838], ["O", 0.2711, 0.7999, 0.9161], ["O", 0.845, 0.3622, 0.9766], ["O", 0.9408, 0.8006, 0.9684], ["Ta", 0.0568, 0.6304, 0.5205], ["Ta", 0.7561, 0.1974, 0.7208], ["Ta", 0.3552, 0.7887, 0.7087], ["O", 0.2838, 0.488, 0.9529], ["O", 0.7228, 0.5533, 0.8766], ["O", 0.7002, 0.1111, 0.6]]}, "structure_after_r2scan": {"lattice_angstrom": [[11.106, 0.0, 0.0], [0.0, 11.106, 0.0], [0.0, 0.0, 31.932]], "sites_fractional": [["Si", 0.9738, 0.974, 0.4307], ["Ge", 0.1801, 0.1805, 0.457], ["Si", 0.0202, 0.4567, 0.4365], ["Ge", 0.2222, 0.7611, 0.4365], ["Si", 0.5326, 0.0193, 0.4317], ["Ge", 0.7321, 0.2479, 0.4325], ["Si", 0.5382, 0.5455, 0.4357], ["Ge", 0.7643, 0.7558, 0.4253], ["Si", 0.1377, 0.3433, 0.3906], ["Ge", 0.36, 0.1281, 0.3984], ["Si", 0.1131, 0.8765, 0.3865], ["Ge", 0.3705, 0.6282, 0.3959], ["Si", 0.6184, 0.3885, 0.3914], ["Ge", 0.8738, 0.1265, 0.3912], ["Si", 0.6211, 0.8755, 0.3861], ["Ge", 0.9032, 0.6104, 0.3936], ["Si", 0.0009, 0.246, 0.3475], ["Ge", 0.2491, 0.0029, 0.3488], ["Si", 0.0015, 0.7451, 0.3465], ["Ge", 0.2474, 0.4947, 0.3506], ["Si", 0.4954, 0.2497, 0.3515], ["Ge", 0.7482, 0.0033, 0.3466], ["Si", 0.4944, 0.7464, 0.3483], ["Ge", 0.7533, 0.5031, 0.3492], ["Si", 0.1223, 0.125, 0.3043], ["Ge", 0.3778, 0.375, 0.3043], ["Si", 0.1223, 0.625, 0.3043], ["Ge", 0.3778, 0.875, 0.3043], ["Si", 0.6223, 0.125, 0.3043], ["Ge", 0.8778, 0.375, 0.3043], ["Si", 0.6223, 0.625, 0.3043], ["Ge", 0.8778, 0.875, 0.3043], ["Si", 0.0027, 0.0, 0.2609], ["Ge", 0.2472, 0.25, 0.2609], ["Si", 0.0027, 0.5, 0.2609], ["Ge", 0.2472, 0.75, 0.2609], ["Si", 0.5027, 0.0, 0.2609], ["Ge", 0.7472, 0.25, 0.2609], ["Si", 0.5027, 0.5, 0.2609], ["Ge", 0.7472, 0.75, 0.2609], ["Si", 0.1223, 0.375, 0.2174], ["Ge", 0.3778, 0.125, 0.2174], ["Si", 0.1223, 0.875, 0.2174], ["Ge", 0.3778, 0.625, 0.2174], ["Si", 0.6223, 0.375, 0.2174], ["Ge", 0.8778, 0.125, 0.2174], ["Si", 0.6223, 0.875, 0.2174], ["Ge", 0.8778, 0.625, 0.2174], ["Si", 0.0027, 0.25, 0.1739], ["Ge", 0.2472, 0.0, 0.1739], ["Si", 0.0027, 0.75, 0.1739], ["Ge", 0.2472, 0.5, 0.1739], ["Si", 0.5027, 0.25, 0.1739], ["Ge", 0.7472, 0.0, 0.1739], ["Si", 0.5027, 0.75, 0.1739], ["Ge", 0.7472, 0.5, 0.1739], ["Si", 0.1223, 0.125, 0.1304], ["Ge", 0.3778, 0.375, 0.1304], ["Si", 0.1223, 0.625, 0.1304], ["Ge", 0.3778, 0.875, 0.1304], ["Si", 0.6223, 0.125, 0.1304], ["Ge", 0.8778, 0.375, 0.1304], ["Si", 0.6223, 0.625, 0.1304], ["Ge", 0.8778, 0.875, 0.1304], ["Si", 0.9962, 0.0071, 0.0877], ["Ge", 0.2428, 0.2559, 0.0859], ["Si", 0.0014, 0.4973, 0.0868], ["Ge", 0.2482, 0.7516, 0.0883], ["Si", 0.5073, 0.9993, 0.0892], ["Ge", 0.7493, 0.2472, 0.0855], ["Si", 0.504, 0.4989, 0.0861], ["Ge", 0.749, 0.7467, 0.086], ["Si", 0.1149, 0.3783, 0.0393], ["Ge", 0.389, 0.1345, 0.0489], ["Si", 0.1184, 0.8809, 0.0477], ["Ge", 0.3874, 0.6343, 0.0449], ["Si", 0.6202, 0.3723, 0.0412], ["Ge", 0.902, 0.1482, 0.0406], ["Si", 0.6332, 0.8838, 0.0441], ["Ge", 0.8799, 0.6196, 0.0424], ["Si", 0.9958, 0.3061, 0.981], ["Ge", 0.2655, 0.9997, 0.0105], ["Si", 0.0255, 0.7354, 0.0061], ["Ge", 0.2335, 0.5345, 0.0049], ["Si", 0.5297, 0.2174, 0.0007], ["Ge", 0.7565, 0.0244, 0.0026], ["Si", 0.4779, 0.7937, 0.007], ["Ge", 0.761, 0.4791, 0.9973], ["O", 0.5493, 0.6714, 0.89], ["O", 0.499, 0.0199, 0.6335], ["O", 0.6704, 0.4993, 0.6285], ["O", 0.0787, 0.4916, 0.5668], ["O", 0.6925, 0.0625, 0.8307], ["O", 0.6446, 0.6423, 0.4468], ["Ta", 0.1387, 0.7763, 0.6538], ["O", 0.2771, 0.8931, 0.6799], ["O", 0.2343, 0.1271, 0.7134], ["O", 0.7487, 0.7516, 0.9178], ["Ta", 0.0808, 0.7945, 0.7698], ["O", 0.4981, 0.5068, 0.5705], ["O", 0.1076, 0.7241, 0.4739], ["O", 0.3192, 0.9586, 0.5406], ["O", 0.4349, 0.8616, 0.8454], ["O", 0.0709, 0.6181, 0.7635], ["O", 0.9324, 0.1098, 0.799], ["O", 0.9258, 0.8365, 0.7857], ["O", 0.6414, 0.5114, 0.7119], ["Ta", 0.454, 0.8135, 0.9067], ["O", 0.2921, 0.3895, 0.5328], ["O", 0.4748, 0.9808, 0.9187], ["O", 0.5609, 0.302, 0.6027], ["O", 0.1054, 0.4898, 0.476], ["Ta", 0.1403, 0.7434, 0.884], ["O", 0.7105, 0.2776, 0.6701], ["O", 0.7259, 0.7567, 0.7289], ["Ta", 0.8796, 0.8578, 0.919], ["O", 0.9461, 0.135, 0.7171], ["Ta", 0.6015, 0.6424, 0.7456], ["O", 0.8818, 0.5636, 0.6993], ["Ta", 0.3538, 0.0555, 0.6761], ["O", 0.6736, 0.2117, 0.7637], ["O", 0.8023, 0.981, 0.9501], ["Ta", 0.1204, 0.0835, 0.9159], ["O", 0.2634, 0.2713, 0.9095], ["O", 0.031, 0.3324, 0.7685], ["O", 0.0564, 0.4002, 0.9438], ["O", 0.6429, 0.5791, 0.7973], ["O", 0.4564, 0.2317, 0.957], ["Ta", 0.9805, 0.4839, 0.7427], ["O", 0.8424, 0.3516, 0.721], ["O", 0.1147, 0.3903, 0.8549], ["O", 0.2571, 0.0788, 0.6275], ["O", 0.5488, 0.8793, 0.5607], ["O", 0.9042, 0.5511, 0.5114], ["Ta", 0.4349, 0.8622, 0.5125], ["O", 0.6776, 0.0747, 0.687], ["Ta", 0.7477, 0.4609, 0.8261], ["Ta", 0.8462, 0.3892, 0.5132], ["Ta", 0.0982, 0.1302, 0.7496], ["O", 0.7207, 0.4186, 0.5536], ["O", 0.0628, 0.9252, 0.9123], ["Ta", 0.4293, 0.9143, 0.7911], ["O", 0.4296, 0.6358, 0.7483], ["O", 0.5317, 0.7547, 0.6912], ["O", 0.5629, 0.833, 0.7724], ["O", 0.0806, 0.7941, 0.7099], ["Ta", 0.1902, 0.4232, 0.9114], ["O", 0.9764, 0.3019, 0.5337], ["Ta", 0.5862, 0.1752, 0.6415], ["Ta", 0.1986, 0.005, 0.578], ["Ta", 0.3902, 0.5367, 0.5265], ["Ta", 0.0605, 0.4572, 0.6357], ["O", 0.4902, 0.1849, 0.8681], ["O", 0.8602, 0.9232, 0.8622], ["O", 0.8704, 0.8791, 0.4476], ["Ta", 0.3917, 0.1342, 0.9121], ["O", 0.1466, 0.7853, 0.8279], ["O", 0.4683, 0.4854, 0.4763], ["O", 0.6215, 0.1304, 0.4344], ["Ta", 0.6624, 0.932, 0.5995], ["Ta", 0.7696, 0.4545, 0.6756], ["O", 0.6801, 0.5451, 0.9537], ["O", 0.2546, 0.0662, 0.9588], ["Ta", 0.1451, 0.328, 0.5534], ["O", 0.1936, 0.5868, 0.8854], ["O", 0.2594, 0.0614, 0.881], ["O", 0.209, 0.8488, 0.6051], ["O", 0.6385, 0.1277, 0.9894], ["O", 0.451, 0.2007, 0.6775], ["O", 0.0678, 0.056, 0.4587], ["O", 0.2797, 0.6687, 0.6757], ["O", 0.0899, 0.623, 0.6345], ["O", 0.4583, 0.084, 0.7919], ["O", 0.1067, 0.9706, 0.7627], ["O", 0.8104, 0.8776, 0.5768], ["Si", 0.6148, 0.4323, 0.5881], ["O", 0.6195, 0.3476, 0.8267], ["O", 0.9812, 0.7177, 0.8955], ["O", 0.8999, 0.4184, 0.6327], ["O", 0.1792, 0.1613, 0.5514], ["O", 0.7374, 0.2772, 0.4869], ["O", 0.3643, 0.8798, 0.9983], ["O", 0.0839, 0.4341, 0.6928], ["O", 0.1582, 0.1808, 0.801], ["O", 0.6911, 0.8701, 0.6535], ["O", 0.2439, 0.6219, 0.5335], ["O", 0.9856, 0.8364, 0.6323], ["O", 0.9003, 0.3863, 0.4522], ["O", 0.035, 0.1772, 0.9592], ["Ta", 0.6442, 0.8994, 0.7105], ["O", 0.7533, 0.9873, 0.7514], ["Ta", 0.0258, 0.274, 0.8292], ["O", 0.8632, 0.5126, 0.7854], ["O", 0.5344, 0.9577, 0.4783], ["O", 0.4673, 0.9598, 0.7169], ["O", 0.1534, 0.3255, 0.6126], ["O", 0.5188, 0.7607, 0.9597], ["Ta", 0.5845, 0.1797, 0.8167], ["Si", 0.9547, 0.856, 0.5831], ["Si", 0.6764, 0.6261, 0.9113], ["O", 0.0003, 0.7432, 0.5546], ["O", 0.8647, 0.3341, 0.8365], ["O", 0.4594, 0.6961, 0.5157], ["O", 0.0312, 0.9746, 0.5684], ["O", 0.0278, 0.1616, 0.8748], ["O", 0.3256, 0.8461, 0.4666], ["O", 0.2987, 0.8325, 0.7638], ["Ta", 0.8379, 0.9789, 0.8068], ["O", 0.1294, 0.6498, 0.9854], ["O", 0.2911, 0.7935, 0.9131], ["O", 0.8574, 0.3583, 0.9787], ["O", 0.9453, 0.8033, 0.9719], ["Ta", 0.0684, 0.6198, 0.5206], ["Ta", 0.7811, 0.1836, 0.72], ["Ta", 0.3722, 0.7611, 0.71], ["O", 0.2889, 0.4832, 0.9554], ["O", 0.7483, 0.5449, 0.8762], ["O", 0.693, 0.0951, 0.5992]]}, "definitions": "The barrier for holes is the channel's valence edge less the insulator's, and that for electrons is the insulator's conduction edge less the channel's. By our own rule, the glass's valence edge passes over one filled level for every 20 anions, which in oxides usually puts it 0.2 to 0.7 eV under the highest, and with nitrogen can put it further. Its conduction edge passes over up to as many empty levels that are spread over fewer than ten atoms.", "run_times": ["r²SCAN and HSE06 on the channel's crystal in our DFT code (8 atoms): 40 s on 16 vCPUs (AMD EPYC).", "melt, quench and vibrations of the glass with PET-MAD, 6 runs (100 atoms): 1,555 to 1,980 s each on 4 vCPUs (AMD EPYC).", "r²SCAN relaxation of the glass in our DFT code, 6 runs (100 atoms): 198 to 371 s each on 16 vCPUs (AMD EPYC, Intel Xeon).", "levels of the glass in our DFT code, once with HSE06 and twice with dielectric-dependent PBE0, 6 runs (100 atoms): 230 to 503 s each on 16 vCPUs (AMD EPYC, Intel Xeon).", "melt and quench of the insulator on the channel with PET-MAD, 10 runs (218 atoms): 597 to 1,626 s each on 16 vCPUs (AMD EPYC, Intel Xeon).", "r²SCAN relaxation of the stack in our DFT code, 10 runs (218 atoms): 167 to 745 s each on 16 vCPUs (AMD EPYC, Intel Xeon)."]}